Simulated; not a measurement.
{"series": "On the (110) face of a rutile dioxide, a metal atom takes 3 SCH₃", "what_changes": "the compound", "about": "These values are gathered from the members' own records, and the series may have further members that aren't given here. A pair of members is compared in the methods that have both. The methods disagree on it if two put it in opposite orders, each by more than any stated margin, and it's otherwise too close to tell if one is within that margin. Signs are counted likewise. A percentage is null where the mean size is within the margin. Agreement between methods doesn't show that they're right.", "quantities": [{"quantity": "the energy to take up the last ligand from its acid, in eV", "methods_and_checks": ["A model of a step in thermal atomic layer etching. Materials and reagents are varied systematically, so this pair needn't be a known or workable etch. Each value is the energy of its equation's right side less the left, so a large positive one is a very unfavourable step. What isn't in square brackets is a gas. Each gas is the one written molecule, though some would condense or form dimers, as those of Al and Ga do strongly. Plane-wave PAW DFT, with no zero-point terms. Learned potentials proposed the structures, r²SCAN+rVV10 converged them, and any other method is a single point on those. RPBE has no dispersion term, so can put a state that dispersion binds, as it does a large adsorbed molecule, far too high. This sort missed our check against whether acetylacetone etches oxide powders continuously, a little or not at all, which tests only an order. Over 9 cases, the energy of an atom's whole removal from one flat face in r²SCAN+rVV10 put 7 of 20 like pairs (35%) in the measured order, where the mark was 75% and chance gives 50%. So these energies alone don't tell which oxides an acid etches. No other acid was tested. Split afterwards, 4 of 6 pairs of one valence were right, but only 3 of the other 14. The likely reason is that these energies lack the entropy of the gas that is used up, and so favour a metal that takes more ligands. With two or more ligands on the atom, one search alone can miss a far lower form. "], "members": [{"member": "SnO₂", "note": "[Sn with 2 SCH₃, 2 H] + CH₃SH → [Sn with 3 SCH₃, 3 H]. With 2 SCH₃, 1 proton lies under the surface, and no way there was calculated. So that state's energy isn't that of binding on top. With 3 SCH₃, the Sn atom has moved 5.7 Å from its site, and is already partly removed. By a learned potential, the surface with 2 SCH₃ on its Sn atom and 2 H on its O atoms is metastable by about 1.8 eV. Its own record lists a doubt.", "r²SCAN+rVV10": -1.5, "HSE06-D3(BJ)": -1.72, "rev-vdW-DF2": -1.22, "RPBE": -0.85}, {"member": "TiO₂", "note": "[Ti with 2 SCH₃, 2 H] + CH₃SH → [Ti with 3 SCH₃, 3 H]. With 3 SCH₃, the Ti atom has moved 5.3 Å from its site, and is already partly removed. By a learned potential, the surface with 3 SCH₃ on its Ti atom and 3 H on its O atoms is metastable by about 1.4 eV. Its own record lists a doubt.", "r²SCAN+rVV10": -0.64, "HSE06-D3(BJ)": -0.76, "rev-vdW-DF2": -0.56, "RPBE": -0.12, "ωB97M-V": -0.63}], "agreement": {"margin": 0.03, "all methods but RPBE": {"on_each_member's_sign": {"agree": 2, "disagree": 0}, "on_each_pair's_order": {"agree": 1, "disagree": 0}}, "all methods": {"on_each_member's_sign": {"agree": 2, "disagree": 0}, "on_each_pair's_order": {"agree": 1, "disagree": 0}}, "HSE06-D3(BJ) against r²SCAN+rVV10": {"on_each_member's_sign": {"agree": 2, "disagree": 0}, "on_each_pair's_order": {"agree": 1, "disagree": 0}, "mean_difference": -0.17, "mean_absolute_difference_as_percent_of_the_mean_size": 15.9, "mean_absolute_difference_in_changes_between_members_as_percent_of_their_mean_size": 11.6}, "rev-vdW-DF2 against r²SCAN+rVV10": {"on_each_member's_sign": {"agree": 2, "disagree": 0}, "on_each_pair's_order": {"agree": 1, "disagree": 0}, "mean_difference": 0.18, "mean_absolute_difference_as_percent_of_the_mean_size": 16.8, "mean_absolute_difference_in_changes_between_members_as_percent_of_their_mean_size": 23.3}, "RPBE against r²SCAN+rVV10": {"on_each_member's_sign": {"agree": 2, "disagree": 0}, "on_each_pair's_order": {"agree": 1, "disagree": 0}, "mean_difference": 0.585, "mean_absolute_difference_as_percent_of_the_mean_size": 54.7, "mean_absolute_difference_in_changes_between_members_as_percent_of_their_mean_size": 15.1}}}]}